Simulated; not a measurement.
{"formula": "C4H7O2N", "space_group": "P2_1", "property": "spin–orbit splittings at the band edges", "method": {"name": "r²SCAN with spin–orbit coupling", "program": "dft", "known_error": "In our tests on 11 semiconductors with no atom heavier than tellurium, r²SCAN's split-off energies were typically 5% under the measured ones (in Carrier and Wei, arXiv:cond-mat/0403409), while its gaps are usually too narrow, and its spin splittings have had only one test against measurement (Sakano et al., arXiv:1205.3005)."}, "notes": ["The bands, and so the gap, were made self-consistent with spin–orbit coupling, with no atom moved.", "Coordinates of k are in the reciprocal axes of the conventional cell.", "The remaining notes are on the crystal's structure and ground state.", "In a crystal of molecules, the gap in r²SCAN+rVV10 was typically 35 to 45% narrower than by G₀W₀ in our tests."], "values": {"r²SCAN_gap_without_the_coupling_eV": 5.26, "r²SCAN_gap_with_the_coupling_eV": 5.26, "valence_top_at": "zone-boundary point k = (0.5, 0, −0.5)", "conduction_bottom_at": "zone-boundary point k = (0.5, 0, −0.5)", "valence_spin_splitting_meV": 0, "valence_spin_splitting_coefficient_α_eV_Å": "under 0.05", "conduction_spin_splitting_meV": 0, "conduction_spin_splitting_coefficient_α_eV_Å": "under 0.05"}, "structure": {"cell": {"a": 5.675, "b": 7.005, "c": 6.438, "beta": 117.05}, "sites": [["C", "2a", 0.1578, 0.0244, 0.2355], ["C", "2a", 0.1152, 0.3807, 0.6701], ["C", "2a", 0.1412, 0.5415, 0.8432], ["C", "2a", 0.3301, 0.5, 0.096], ["H", "2a", 0.1514, 0.4191, 0.5231], ["H", "2a", 0.2025, 0.679, 0.8038], ["H", "2a", 0.2779, 0.1466, 0.3287], ["H", "2a", 0.2281, 0.736, 0.3577], ["H", "2a", 0.2133, 0.9759, 0.1028], ["H", "2a", 0.2168, 0.2484, 0.7511], ["H", "2a", 0.2959, 0.8992, 0.581], ["O", "2a", 0.2542, 0.527, 0.2497], ["O", "2a", 0.4428, 0.9426, 0.8638], ["N", "2a", 0.1776, 0.8669, 0.4029]], "relaxed_in": "r²SCAN+rVV10", "starting_structure": "a measured one from the Crystallography Open Database"}, "ground_state": {"method": "r²SCAN+rVV10", "program": "dft", "energy_above_hull_meV_per_atom": 192, "magnetic_order": "none"}, "notes_on_the_results": {"notes": ["Without the coupling, neither edge is a threefold level that lies clear of the other bands, so no split-off energy is given.", "Spins at the valence edge: the band's two branches lie within 1 meV of each other. Near the zone-boundary point k = (0.5, 0, −0.5) they have no splitting that is linear in k, or one with a coefficient under 0.05 eV Å. The fit gives about 0.012, which is too small to be resolved here.", "Spins at the conduction edge: the band's two branches lie within 1 meV of each other. Near the zone-boundary point k = (0.5, 0, −0.5) they have no splitting that is linear in k, or one with a coefficient under 0.05 eV Å. The fit gives about 0.005, which is too small to be resolved here.", "The remaining notes are on the crystal's structure and ground state.", "Its volume ends 7% smaller and its cell's b ends 11% shorter than in the measured structure from which it began. The calculation leaves out thermal and zero-point expansion."]}, "run_times": {"this_property": ["r²SCAN single point (28 atoms, 48 k-points): 9 s on 4 vCPUs (AMD EPYC).", "r²SCAN single point (28 atoms, 180 k-points): 10 s on 16 vCPUs (AMD EPYC).", "r²SCAN single point with band energies (28 atoms, 48 k-points, bands at 107 k-points): 14 s on 16 vCPUs (AMD EPYC).", "r²SCAN single point with band energies (28 atoms, 48 k-points, bands at 12 k-points): 10 s on 4 vCPUs (AMD EPYC).", "r²SCAN+SOC single point with band energies (28 atoms, 48 k-points, with a search for the band edges over many further k-points): 44 s on 16 vCPUs (AMD EPYC).", "Together these used 19 vCPU-minutes."]}}